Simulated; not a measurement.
{"formula": "Ti4Zn5Ga2", "space_group": "P2/m", "property": "Bader charges", "method": {"name": "r²SCAN, with Bader's analysis of the density", "program": "our DFT code", "known_error": "In our tests on over 100 crystals, our DFT code's and VASP's mean charges of an element differed by 0.01 e in the median, and by about 0.3 e at most, in perchlorates, where our DFT code's match a calculation with all the electrons."}, "notes": ["Sites are numbered by element in the order of the structure's list, and are given only where an element's atoms differ by 0.05 e or more.", "A Bader charge is not an oxidation state: in a salt it's usually smaller, and in an alloy it also counts how the atoms share the space.", "Our own script averages the atoms' charges, and gives any maximum of the density on a bond between two like atoms of a non-metal or metalloid to those atoms.", "Electrons between the atoms, as in an electride, count as an atom's unless the density has a maximum there.", "The remaining notes are on the crystal's structure and ground state.", "r²SCAN can give a metal moments that are too large, or that the real one lacks, and can choose the wrong order."], "caution": "The crystal's structure or ground state is in some doubt; see the notes after the results.", "values": {"mean_charges_e": {"Ti": 1.05, "Zn": -0.54, "Ga": -0.76}, "charges_of_unlike_sites_e": {"Zn1": -0.44, "Zn2": -0.53, "Zn3": -0.6}, "mean_basin_volumes_Å3": {"Ti": 12.1, "Zn": 17.1, "Ga": 17.8}}, "structure": {"cell": {"a": 6.744, "b": 2.861, "c": 8.814, "beta": 93.83}, "sites": [["Ti", "2m", 0.206, 0, 0.5534], ["Ti", "2m", 0.354, 0, 0.1036], ["Zn", "1b", 0, 0.5, 0], ["Zn", "2n", 0.0695, 0.5, 0.2889], ["Zn", "2n", 0.2943, 0.5, 0.8312], ["Ga", "2n", 0.443, 0.5, 0.3625]], "relaxed_in": "r²SCAN", "starting_structure": "a calculated one from the Alexandria database"}, "ground_state": {"method": "r²SCAN", "program": "our DFT code", "energy_above_hull_meV_per_atom": 109, "magnetic_order": "ferromagnetic", "kind_of_order_is_decided_in_this_method": false}, "notes_on_the_results": {"notes": ["The remaining notes are on the crystal's structure and ground state.", "The magnetic order is undecided, since the lowest states are too close to rank with confidence."]}, "run_times": {"this_property": ["Our DFT code, r²SCAN single point with Bader charges (11 atoms, 576 k-points, spin-polarised): 63 s on 16 vCPUs (Intel Xeon)."]}}